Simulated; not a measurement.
{"formula": "ScInTeO6", "space_group": "P312", "property": "effective masses", "method": {"name": "r²SCAN without spin–orbit coupling or phonons, as the bare bands' conductivity masses, averaged over each edge's carriers at 300 K", "program": "The DFT code and BoltzTraP2 26.3.1", "known_error": "We have no test on bands as narrow as its holes', whose masses depend strongly on the functional, and whose real carriers often hop as small polarons, while in our tests the electrons' masses of 12 semiconductors were 8% off HSE06's."}, "notes": ["A carrier's mass is the harmonic mean over directions.", "The distance to the next band is the least at one k-point, among the states within 0.1 eV of the edge.", "Coordinates of k are in the reciprocal axes of the conventional cell.", "The remaining notes are on the crystal's structure and ground state.", "The gap in r²SCAN is typically 20 to 30% too narrow, by our tests."], "structure": {"cell": {"a": 5.256, "c": 4.543}, "sites": [["Sc", "1a", 0, 0, 0], ["In", "1d", "1/3", "2/3", 0.5], ["Te", "1f", "2/3", "1/3", 0.5], ["O", "6l", 0.3569, 0.031, 0.7371]], "relaxed_in": "r²SCAN", "starting_structure": "a calculated one from the Alexandria database"}, "values": {"electron_mass_mₑ": 0.45, "electron_masses_by_direction_mₑ": {"in the ab plane": 0.45, "along c": 0.46}, "electron_density_of_states_mass_mₑ": 0.44, "effective_density_of_conduction_states_at_300_K_per_cm3": 7.3e+18, "conduction_bottom_at": "Γ", "distance_to_the_next_conduction_band_eV": 1.79, "hole_mass_mₑ": 4.9, "hole_masses_by_direction_mₑ": {"in the ab plane": 14, "along c": 2.1}, "hole_density_of_states_mass_mₑ": 15, "effective_density_of_valence_states_at_300_K_per_cm3": 1.4e+21, "valence_top_at": "near k = (0, 0, 0.41)", "distance_to_the_next_valence_band_eV": 0.0}, "ground_state": {"method": "r²SCAN", "program": "dft", "energy_above_hull_meV_per_atom": 92, "magnetic_order": "none"}, "run_times": {"this_property": ["r²SCAN single point with band energies, 3 runs (9 atoms, 96 k-points): from 14 s (bands at 1 k-point) to 27 s (bands at 192 k-points) on 4 vCPUs (Intel Xeon), summing to 56 s.", "r²SCAN single point with band energies, 3 runs (9 atoms, 96 k-points): from 9 s to 13 s (both of those: bands at 320 k-points) on 16 vCPUs, summing to 32 s.", "BoltzTraP2, band interpolation and Boltzmann transport (9 atoms, 5 bands, 520 irreducible k-points): 13 s on 4 vCPUs (Intel Xeon).", "Together these used 13 vCPU-minutes."]}}